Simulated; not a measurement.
{"formula": "Li3SbO4", "space_group": "P2/c", "property": "point defect", "of": {"defect": "W on Sb's site"}, "method": {"name": "r²SCAN supercell at one k-point, searched from several starting structures in PBEsol, relaxed in VASP, given its energies by single points in our DFT code, corrected for its size, and set against HSE06's band edges", "program": "VASP 6.6.1 for the supercells' structures, with our DFT code for their energies, our DFT code for the band edges and the permittivity, and pydefect 0.10.1 for the correction", "known_error": "Twenty donors' levels were 0.15 eV from measured ones on average, but the seven deeper than 0.1 eV were 0.4 off and the worst 1.4; formation energies were 0.5 eV off for Schottky and Frenkel pairs, nearly all in halides, and a like calculation of neutral oxygen vacancies was 0.8 eV off. All those tests but the oxygen vacancies' had VASP's energies for the supercells, and not our DFT code's. The cells weren't relaxed again in our DFT code, which would usually change the energies only slightly. A capture's relaxation and emission peak are more sensitive to that."}, "notes": ["Charges from +1 to −1 were calculated, in a supercell of 96 atoms whose images lie 9.9 Å apart. There, at one mean-value k-point, away from Γ, VASP relaxed eleven defect structures with PBEsol, and then, with r²SCAN, the best at each charge that the defect held. A relaxation stops, often at its first step in the second functional, once it is predicted to gain under 4 meV more in the first or 8 meV in the second, and that gain is counted. One that runs out of steps may have up to 50 meV left. The size correction (after Kumagai and Oba) uses a static permittivity of 11.6 to 14.1 by axis.", "Where W has a partly filled d or f shell, its levels are less sure, since r²SCAN misplaces such a shell.", "Spin–orbit coupling is left out, though it is strong in the 5d shell of W, so any level or spin that involves that shell is less sure.", "The remaining notes are on the crystal's structure and ground state.", "The gap in r²SCAN is typically 20 to 30% too narrow, by our tests."], "caution": "Some of these results are doubtful; see the notes after them.", "structure": {"cell": {"a": 5.113, "b": 6.079, "c": 5.113, "beta": 108.54}, "sites": [["Li", "2e", 0, 0.0709, 0.25], ["Li", "2e", 0, 0.6469, 0.25], ["Li", "2f", 0.5, 0.8891, 0.25], ["Sb", "2f", 0.5, 0.3555, 0.25], ["O", "4g", 0.255, 0.1386, 0.0227], ["O", "4g", 0.2762, 0.3977, 0.5061]], "relaxed_in": "r²SCAN", "starting_structure": "a measured one from the Crystallography Open Database"}, "values": {"host_band_gap_eV": 5.15, "stable_charges": [1, 0, -1], "transition_levels": [{"charges": "+1/0", "above_valence_band_eV": 4.07, "below_conduction_band_eV": 1.08}, {"charges": "0/-1", "above_valence_band_eV": 4.52, "below_conduction_band_eV": 0.63}], "formation_energy_with_fermi_level_at_valence_band_top_eV": {"+1": -2.66, "0": 1.41, "-1": 5.93}, "formation_energy_with_fermi_level_in_mid_gap_eV": -0.08, "growth_for_these_energies": {"favours_the_defect": "most", "chemical_potentials_from_elements_at_0_K_eV": {"W": -3.17, "Sb": 0.0}, "in_equilibrium_with": ["solid LiSbO₂ from the Materials Project", "solid Li₄WO₅ (structure by analogy)"]}, "unpaired_electrons": {"+1": 0, "0": 1, "-1": 0}, "capture_of_a_carrier": {"charge_before": 0, "captures": "hole", "zero_phonon_line_eV": 4.07, "relaxation_energy_eV": 1.17, "mean_phonon_energy_meV": 76, "huang_rhys_factor": 15.3, "classical_barrier_to_nonradiative_capture_eV": 1.8, "emission_peak_if_radiative_eV": 2.9, "emission_width_at_300_K_eV": 0.74}}, "ground_state": {"method": "r²SCAN", "program": "our DFT code", "energy_above_hull_meV_per_atom": 0, "magnetic_order": "none"}, "notes_on_the_results": {"notes": ["Aligned by the mean electrostatic potential, HSE06's valence-band top lies 0.82 eV below r²SCAN's, and its conduction-band bottom 0.29 eV above r²SCAN's, whose gap is 4.03 eV with the supercell's settings. These values leave out spin–orbit coupling, which hardly changes the ground state's gap. Unless it is said below, a deep level stays put while those edges move, so its depth changes by that edge's shift.", "The formation energies and levels are from single points in our DFT code with r²SCAN, at the same k-point, on the structures that VASP relaxed: the perfect cell's and the defect's at charges of +1, 0 and −1. The elements' energies are our DFT code's too, as the chemical potentials are. The structures, the spins, the orbitals that decide which states count and the relaxation that follows a capture are VASP's. So are r²SCAN's own gap and band edges above, and the energy by which the perfect crystal traps a carrier, which therefore compares only roughly with the energies here.", "At a charge of +1, it has 6 O at 1.82 to 2.09 Å, where Sb had 6 O at 1.93 to 2.05 Å. At a charge of 0, with one unpaired electron and 74% of the atoms' spin on one W, it has 6 O at 1.83 to 2.09 Å, where Sb had 6 O at 1.93 to 2.05 Å. At a charge of −1, it has 6 O at 1.83 to 2.15 Å, where Sb had 6 O at 1.93 to 2.05 Å.", "At a charge of 0 the defect can capture a hole from the valence-band top, which frees 4.07 eV. The atoms then move, by 1.7 amu^½ Å in mass-weighted distance, and give 1.17 eV to phonons, so the emission peaks at 2.90 eV. Of that relaxation, 0.46 eV is the correction for the cell's size, mostly for the ions' polarisation beyond it. The motion and its forces are only those within the cell. By the forces that set off that motion, the phonons' mean energy is 76 meV, and so the Huang–Rhys factor is 15. That makes the band 0.70 eV wide at half its height in the cold, and 0.74 eV at 300 K. The two states' parabolas cross 1.8 eV up, which is the classical barrier to capture without light. Any error in HSE06's gap passes into these energies. Stiff modes rule the phonons' mean energy, so the Huang–Rhys factor is a lower bound. This isn't the light of a transition within W's own d or f shells, which wasn't calculated. The hole is taken from its band's edge, though by this method it first traps itself in this crystal, by 0.93 eV, which would lower the zero-phonon line by as much. In our tests in GaN, this method's emission peaks were 0.15 to 0.9 eV too low.", "O₂ is taken as no richer than at 1000 K and 1 bar, and all else is at 0 K. With the Fermi level less than 2.66 eV above the valence-band top its energy is below zero, so it would form until it had pushed the Fermi level back.", "By this method, the last electron at a charge of −1 is bound hardly more deeply, if at all, than one that traps itself in the perfect crystal, which gains 0.50 eV with its self-interaction avoided. So it may belong or pass to the host, and that charge may not be stable. Each charge's spin was chosen at a k-point that splits degenerate levels, and in PBEsol unless another came close there, so a higher one may be the true one. Only the nearest neighbours are listed, so longer bonds may be left out. HSE06 often makes so wide a gap too narrow, by a few tenths of an eV or, in the widest, by over 2 eV, so levels may lie further from one edge or both than is given, and one just inside the true gap may be missed. The edges' error also passes into the formation energies of charged states, and of those with a shallow or localised carrier."]}, "run_times": {"this_property": ["Our DFT code, r²SCAN single point (16 atoms, 60 k-points): 8 s on 4 vCPUs (Intel Xeon 6975P-C).", "Our DFT code, HSE06 single point with band energies (16 atoms, 45 k-points, bands at 2 k-points): 59 s on 16 vCPUs (Intel Xeon).", "Our DFT code, r²SCAN single point with band energies (16 atoms, 126 k-points, bands at 4 k-points): 13 s on 4 vCPUs (Intel Xeon 6975P-C).", "Our DFT code, r²SCAN DFPT Γ-point phonons, permittivity and Born charges with their ground state (16 atoms, 60 k-points, further k-points of its own for the field's response): 26 s on 16 vCPUs (AMD EPYC).", "pydefect, finite-size charge corrections, 12 runs: 2 to 3 s each on 4 vCPUs (AMD EPYC), summing to 30 s.", "Our DFT code, r²SCAN single point, 4 runs (96 atoms, 1 k-point): from 38 s (charged cell) to 74 s (spin-polarised) on 4 vCPUs (Intel Xeon), summing to 3.8 min.", "Its runs, timed or not, include those on the perfect crystal, and any on an element, but not those behind its hull of competing phases."]}}